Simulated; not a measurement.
{"formula": "ZnIn2Se4", "space_group": "P-42m", "property": "Pockels effect", "method": {"name": "r²SCAN perturbation theory for χ⁽²⁾, the Raman tensors and the Born charges, and r²SCAN+rVV10 finite displacements for the vibrations at Γ, in a clamped cell at 0 K and at low optical frequency", "program": "The DFT code, with our own scripts for combining those by Veithen, Gonze and Ghosez's formula", "known_error": "In our tests on three crystals whose gaps in r²SCAN are under 1.5 eV, CdSe's r was 0.9 times the measured one, GaAs's 1.4 times, and CuCl's had the wrong sign."}, "notes": ["r is in Voigt's notation, with x, y and z along a, b and c. Symmetry gives the entries that aren't listed, and all change sign in the inverted crystal.", "Each largest value is over all polarisations of the light and directions of the field. The field's sense, which isn't given, is the one that makes r positive, and its parts' signs follow that.", "A field E changes the refractive index n by −n³rE/2.", "The remaining notes are on the crystal's structure and ground state.", "The gap in r²SCAN+rVV10 is typically 20 to 30% too narrow, by our tests."], "structure": {"cell": {"a": 5.76, "c": 5.657}, "sites": [["Zn", "1a", 0, 0, 0], ["In", "2f", 0.5, 0, 0.5], ["Se", "4n", 0.2632, 0.2632, 0.2155]], "relaxed_in": "r²SCAN+rVV10", "starting_structure": "a calculated one from the Alexandria database"}, "values": {"largest_r_pm_per_V": 4.79, "largest_n3r_pm_per_V": 86.6, "largest_n3r_over_the_permittivity_along_the_field_pm_per_V": 8.18, "of_the_largest_r": {"light_polarised": "at θ = 49° from z and φ = 45° from x", "field": "at θ = 68° from z and φ = 45° from x", "electrons_part_pm_per_V": 3.9, "ions_part_pm_per_V": 0.89, "clamped_permittivity_along_the_field": 10.6, "vibrations_that_give_most": [{"frequency_cm-1": 83, "part_pm_per_V": 1.26, "kinetic_energy": "55% on Se and 45% on In"}, {"frequency_cm-1": 192, "part_pm_per_V": -0.95, "kinetic_energy": "61% on Se and 39% on In"}, {"frequency_cm-1": 62, "part_pm_per_V": 0.59, "kinetic_energy": "42% on Se, 31% on In and 27% on Zn"}]}, "r_pm_per_V": {"r41": -4.47, "r63": -3.19}, "electrons_parts_pm_per_V": {"r41": -3.44, "r63": -3.43}, "ions_parts_pm_per_V": {"r41": -1.03, "r63": 0.24}, "refractive_indices_for_light_polarised": {"across c": 2.628, "along c": 2.623}}, "ground_state": {"method": "r²SCAN+rVV10", "program": "dft", "energy_above_hull_meV_per_atom": 0, "magnetic_order": "none"}, "notes_on_the_results": {"notes": ["The electrons' response keeps r²SCAN's own gap, which is about 1.4 eV on its k-mesh, though a mesh can miss the band edges. The cell is clamped, as above its acoustic resonances, so the part that a piezoelectric strain adds is left out.", "The product n³r is largest for about the same light and field as r.", "The ratio of n³r to the clamped permittivity along the field is largest for about the same light and field as r."]}, "run_times": {"this_property": ["r²SCAN DFPT Raman tensors and χ⁽²⁾ with their ground state (7 atoms, 4×4×4 k-mesh, 392-point k-mesh for the density and further k-points of its own for the field's response): 3.6 min on 16 vCPUs (AMD EPYC).", "r²SCAN+rVV10 finite-difference Γ-point phonons with their ground state (7 atoms, 128 k-points): 38 s on 16 vCPUs (AMD EPYC).", "r²SCAN DFPT permittivity and Born charges with their ground state (7 atoms, 128 k-points, 432-point k-mesh for the density and further k-points of its own for the field's response): 43 s on 16 vCPUs (AMD EPYC).", "Together these used 79 vCPU-minutes."]}}